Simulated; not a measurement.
{"formula": "V2CrMn", "space_group": "F-43m", "property": "Bader charges", "method": {"name": "r²SCAN, with Bader's analysis of the density", "program": "our DFT code", "known_error": "In our tests on over 100 crystals, our DFT code's and VASP's mean charges of an element differed by 0.01 e in the median, and by about 0.3 e at most, in perchlorates, where our DFT code's match a calculation with all the electrons."}, "notes": ["Sites are numbered by element in the order of the structure's list, and are given only where an element's atoms differ by 0.05 e or more.", "A Bader charge is not an oxidation state: in a salt it's usually smaller, and in an alloy it also counts how the atoms share the space.", "Our own script averages the atoms' charges, and gives any maximum of the density on a bond between two like atoms of a non-metal or metalloid to those atoms.", "Electrons between the atoms, as in an electride, count as an atom's unless the density has a maximum there.", "The remaining notes are on the crystal's structure and ground state.", "r²SCAN puts the magnetic metals Cr, Fe and Co too low in energy beside many of their compounds, so one that has been made can seem unstable, most of all where that element is among its competing phases.", "r²SCAN can give a metal moments that are too large, or that the real one lacks, and can choose the wrong order."], "values": {"mean_charges_e": {"V": 0.39, "Cr": -0.15, "Mn": -0.63}, "charges_of_unlike_sites_e": {"V1": 0.44, "V2": 0.34}, "mean_basin_volumes_Å3": {"V": 11.8, "Cr": 13.4, "Mn": 14.7}}, "structure": {"cell": {"a": 5.917}, "sites": [["V", "4a", 0, 0, 0], ["V", "4c", 0.25, 0.25, 0.25], ["Cr", "4b", 0.5, 0.5, 0.5], ["Mn", "4d", 0.75, 0.75, 0.75]], "relaxed_in": "r²SCAN", "starting_structure": "a calculated one from the Open Quantum Materials Database"}, "ground_state": {"method": "r²SCAN", "program": "our DFT code", "energy_above_hull_meV_per_atom": 82, "magnetic_order": "ferrimagnetic"}, "notes_on_the_results": {"notes": ["The remaining notes are on the crystal's structure and ground state.", "The crystal lies 82 meV per atom above another structure of this formula, one from the Materials Project in space group Fm-3m."]}, "run_times": {"this_property": ["Our DFT code, r²SCAN single point with Bader charges (4 atoms, 16×16×16 k-mesh, spin-polarised): 53 s on 4 vCPUs (Intel Xeon)."]}}